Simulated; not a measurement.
{"formula": "WRh2Zn", "space_group": "P4/mmm", "property": "electric field gradients and quadrupole couplings", "method": {"name": "r²SCAN", "program": "dft", "known_error": "In our tests on 74 crystals, 83 quadrupole couplings of various elements lay typically 10% from the measured ones, and within 25% four times in five, though small ones can be far off."}, "notes": ["The gradients are for atoms at rest. Vzz is the tensor's principal value of largest size. A coupling is the size of eQVzz/h, for the isotope's tabulated quadrupole moment Q (Stone, IAEA, INDC(NDS)-0833, 2021).", "Spin–orbit coupling is left out, which can move the gradients at and beside W. In our tests it moved some heavy elements' by next to nothing, and Bi's in Bi₂Se₃ by over half.", "We haven't compared a gradient at W with measurement, so the known error doesn't cover it."], "caution": "Some of these results are doubtful; see the notes after them.", "structure": {"cell": {"a": 2.813, "c": 7.073}, "sites": [["W", "1a", 0, 0, 0], ["Rh", "2h", 0.5, 0.5, 0.2568], ["Zn", "1b", 0, 0, 0.5]], "relaxed_in": "r²SCAN", "starting_structure": "a calculated one from the Alexandria database"}, "values": {"sites": {"W": {"Vzz_1e21_V_per_m2": 2.6, "asymmetry": 0.0}, "Rh": {"Vzz_1e21_V_per_m2": 4.14, "asymmetry": 0.0}, "Zn": {"Vzz_1e21_V_per_m2": 0.04, "asymmetry": 0.0, "Vzz_axis": "along c", "isotope": "67Zn", "quadrupole_coupling_size_MHz": 0.125, "highest_NQR_line_MHz": 0.038}}}, "ground_state": {"method": "r²SCAN", "program": "dft", "energy_above_hull_meV_per_atom": 4, "magnetic_order": "none"}, "notes_on_the_results": {"notes": ["At Zn, a coarser mesh of k-points changes the gradient by 25%.", "At W and Rh, a coarser mesh of k-points may change the gradient by up to a quarter, or by 0.04 × 10²¹ V/m² where it is small."]}, "run_times": {"this_property": ["r²SCAN single point with electric field gradients (4 atoms, 17,248 k-points): 16 s on 16 vCPUs (Intel Xeon).", "r²SCAN single point with electric field gradients (4 atoms, 7,056 k-points): 28 s on 4 vCPUs (AMD EPYC).", "Together these used 6.1 vCPU-minutes."]}}